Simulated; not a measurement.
{"formula": "Si3N4", "space_group": "Fd-3m", "property": "point defect", "of": {"defect": "B on Si's site", "site": ["Si", "8a", 0.125, 0.125, 0.125]}, "method": {"name": "HSE06 supercell at one k-point, with the atoms held where r²SCAN left them after a search in PBEsol, and corrected for its size", "program": "VASP 6.6.1, with our DFT code for the band gap and the permittivities, and pydefect 0.10.1 for the correction", "known_error": "Only two deep acceptors' levels were checked, which were 0.06 and 0.13 eV deeper than measured; it binds localised holes less deeply than our study in r²SCAN, by up to 2 eV in the widest gaps."}, "notes": ["This B has no valence electron left to give once the defect's charge is −1, so at +1 the further holes are on the host's atoms. Only the nearest neighbours are listed, so longer bonds may be left out.", "The remaining notes are on the crystal's structure and ground state.", "The gap in r²SCAN is typically 20 to 30% too narrow, by our tests."], "caution": "Some of these results are doubtful; see the notes after them.", "values": {"host_band_gap_eV": 4.75, "stable_charges": [1, 0, -1], "transition_levels": [{"charges": "+1/0", "above_valence_band_eV": 0.37, "below_conduction_band_eV": 4.38}, {"charges": "0/-1", "above_valence_band_eV": 0.47, "below_conduction_band_eV": 4.28}]}, "structure": {"origin_choice": 2, "cell": {"a": 7.73}, "sites": [["Si", "8a", 0.125, 0.125, 0.125], ["Si", "16d", 0.5, 0.5, 0.5], ["N", "32e", 0.2574, 0.2574, 0.2574]], "relaxed_in": "r²SCAN", "starting_structure": "a calculated one from the Open Quantum Materials Database"}, "ground_state": {"method": "r²SCAN", "program": "our DFT code", "energy_above_hull_meV_per_atom": 161, "magnetic_order": "none"}, "notes_on_the_results": {"notes": ["Charges from +3 to −1 were calculated, in a supercell of 84 atoms whose images lie 9.5 Å apart. There, at one mean-value k-point, away from Γ, VASP relaxed 16 defect structures with PBEsol, and then, with r²SCAN, the best at each charge that the defect held. A relaxation stops, often at its first step in the second functional, once it is predicted to gain under 4 meV more in the first or 8 meV in the second, and that gain is counted. One that runs out of steps may have up to 50 meV left. The size correction (after Kumagai and Oba) uses a static permittivity of 12.0. Of two sites it is on the one that is lowest at a charge of −1, by 1.61 eV in PBEsol. Its other charges were started only there, and on another site its levels may differ.", "VASP then ran HSE06 on four of the defect's structures and on the perfect cell, with the atoms held. Those are the states that were stable in r²SCAN or might become so, and the hybrid hasn't tested any other charge. The valence-band top is the perfect cell's highest level, moved by r²SCAN's step from its k-point to the true top, and the gap of 4.8 eV is HSE06's by our DFT code.", "As the Fermi level rises through the gap, the defect's charge goes from +1 to 0, then −1. (+1/0) lies 0.37 eV above the valence-band top and 4.38 eV below the conduction-band bottom. (0/−1) lies 0.47 eV above the valence-band top and 4.28 eV below the conduction-band bottom.", "Counting from the valence-band top, the study from r²SCAN's energies, in the same gap, has (+1/0) unsettled at 0.25 eV; (0/−1) at 0.68 eV. That study's energy at a charge of 0 isn't plain r²SCAN's, whose self-interaction tends to spread a carrier. The trapped hole's energy is taken from its orbital, as calculated in the same structure without that carrier.", "At a charge of −1, it has 4 N at 1.70 Å, where Si had 4 N at 1.77 Å. At a charge of 0, with one unpaired electron and 50% of the atoms' spin on one N, it has 4 N at 1.68 Å, where Si had 4 N at 1.77 Å. At a charge of +1, it has 4 N at 1.62 to 1.71 Å, where Si had 4 N at 1.77 Å, and two N have formed a bond of 1.64 Å.", "With self-interaction taken out, the study in r²SCAN traps a hole 0.68 eV from the valence-band top, at a charge of 0. Methods can differ by half an eV or more on such a carrier, even on one structure.", "These further numbers aren't settled. Another state at a charge of 0 isn't counted, since a carrier has a wide orbital, which in so small a cell gains too much by exchange with itself. If it is counted, then by HSE06's own states, at +1, 0 and −1, (+1/0) lies 0.37 eV above the valence-band top, and (0/−1) lies 0.47 eV above the valence-band top. The energy of so spread a hole depends on the cell. At its one k-point, the perfect crystal's highest filled level lies 0.01 eV below the valence-band top, and the hole gains up to 0.19 eV by exchange with itself.", "The charge 0 is stable by only 0.05 eV, which is within this method's error, so it may not be stable at all. HSE06 often makes so wide a gap too narrow, by a few tenths of an eV or, in the widest, by over 2 eV, so levels may lie further from one edge or both than is given, and one just inside the true gap may be missed.", "The remaining notes are on the crystal's structure and ground state.", "The crystal lies 161 meV per atom above another structure of this formula, a measured one (COD 2102550) in space group P6_3/m."]}, "run_times": {"this_property": ["Our DFT code, r²SCAN single point (14 atoms, 5×5×5 k-mesh): 6 s on 4 vCPUs (AMD EPYC).", "Our DFT code, HSE06 single point with band energies (14 atoms, 4×4×4 k-mesh, bands at 1 k-point): 15 s on 16 vCPUs (AMD EPYC).", "Our DFT code, r²SCAN single point with band energies (14 atoms, 6×6×6 k-mesh, bands at 4 k-points): 5 s on 4 vCPUs (AMD EPYC).", "Our DFT code, r²SCAN DFPT Γ-point phonons, permittivity and Born charges with their ground state (14 atoms, 5×5×5 k-mesh, further k-points of its own for the field's response): 12 s on 16 vCPUs (AMD EPYC).", "pydefect, finite-size charge corrections, 22 runs: 2 to 3 s each on 4 vCPUs, summing to 49 s.", "Its runs, timed or not, include those on the perfect crystal, and the semilocal search for the defect's structures."]}}